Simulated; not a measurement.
{"title": "Diffusion of Li through Pd₂Si, by Pd vacancies", "series": ["Guests in Pd₂Si, on the Pd site", "Li in silicides, on a metal's site"], "method": "Plane-wave PAW DFT in our DFT code, in a neutral periodic cell of the ideal crystal, of fixed size, at 0 K, with no zero-point energy or spin–orbit coupling. The learned potential PET-OMat-S 1.0 proposed starting structures, and gives none of the values. r²SCAN relaxed them with quicker settings: a 2×2×2 k-mesh, a smearing of 0.2 eV, coarser grids, larger cores for a host's late metals, and plane waves that fade out around 390 eV. r²SCAN's energies are single points at those structures, on a 6×6×5 mesh (interpolated from a coarser one) with that cutoff at 390 eV and a search for lower electronic and magnetic states, and are extrapolated from a smearing of 0.1 eV to none. PBEsol, RPBE and optB86b-vdW gave single points on the coarse mesh, with spin only where r²SCAN has moments and with those structures stretched to each one's own lattice, and take r²SCAN's correction for the mesh.", "search": "The potential found 22 forms and tried 97 paths between them. r²SCAN then made 17 relaxations, screened the saddles that could matter by single points, and made 13 climbing-image elastic bands, from bent starts. No saddle's vibrations were calculated. The search allows one vacancy, within 5.1 Å of the guest, and at most one host atom on a wrong site, so it leaves out clusters of vacancies. This is diffusion through the perfect lattice, while in a real film grain boundaries are often much faster.", "definitions": "The migration barrier is the highest saddle of the lowest path found on which the guest can travel without end, over the defect's lowest form. The pair has to travel as a whole, so the vacancy must also get round the guest, or leave it and come back. A binding energy is positive where the two attract. The activation energies are the highest saddle over the lone guest on its site, with and without the cost of making the vacancy, and hold at low temperature while few guests are paired. But where a vacancy costs less than the binding energy, most guests on these sites are paired in equilibrium, so the one with equilibrium vacancies counts from the pair, and equals the migration barrier. Clusters aren't allowed for. A guest that prefers another sort of site has to pay that difference too. A removed host atom goes to a reservoir at either of two limits. Each is where the host meets that pure element (face-centred cubic Pd; diamond-cubic Si) or, if that comes first, where the other element's vacancies cost nothing. Each method has its own limits, which are named as in r²SCAN. These are outer bounds, which ignore antisites, the host's other compounds and any that the guest would form. A relaxation volume is by how much the defect would swell the crystal at a fixed shape (which the bulk modulus also assumes), and directions are on the conventional cell's three axes.", "known_errors": "Against measurements, the main method's activation energies with equilibrium vacancies, taken at a pure element's chemical potential or midway between the two and not at these records' narrower limits, were 51% off on average (2.25 eV, and at worst 101% too high, for Mo in MoSi₂) for 10 cases in TiC, ZrC, NbC, NiAl, MoSi₂, TiSi₂, CoSi₂ and TiN, and 9 were too high. That misses our mark for the values. The other functionals erred alike. The cell's size and the search's limits explain a part. The rest, which wasn't tested, is probably that real samples are off stoichiometry, and diffuse by clusters of defects or along boundaries. So diffusion in a real film may be many decades faster. The barrier wasn't checked apart from the other terms. In tests, a final mesh 1.6 times as dense moved 9 barriers by 0.01 eV on average (0.4% of their size, and 0.03 eV at most), and 21 vacancies' formation energies by 0.03 eV on average (1.4% of their size, and 0.13 eV at most). Cells of twice the size moved 14 barriers by 0.09 eV on average (3.0% of their size, and 0.39 eV at most), and 12 vacancies' formation energies by 0.07 eV on average (2.3% of their size, and 0.29 eV at most). VASP in our DFT code's place moved 7 barriers by 0.01 eV on average (0.3% of their size, and 0.02 eV at most), and 4 vacancies' formation energies by 0.01 eV on average (0.3% of their size, and 0.02 eV at most). The search can miss a lower path or form. Of 53 routes that a test searched again, twice as hard and with other potentials, 4 ended with a saddle or a resting form over 0.1 eV lower, and 2 with one that much higher, by up to 23% of the barrier. Binding energies are less sure in proportion. The denser mesh moved 7 of them by 0.03 eV on average (9% of their size, and 0.06 eV at most), and the larger cells moved 10 by 0.04 eV (10%, and 0.14 eV at most).", "doubts": ["Some of these results are doubtful; see the notes after them."], "host": {"name": "Pd₂Si", "structure": "Fe₂P type", "space_group": "P-62m (189)", "r²SCAN lattice constants, Å": [6.468, 6.468, 3.505], "r²SCAN bulk modulus, GPa": 194, "supercell": "108 sites, at least 11.2 Å from their images", "formation energy, eV per atom": {"r²SCAN": -0.69, "PBEsol": -0.76, "RPBE": -0.66, "optB86b-vdW": -0.67}, "r²SCAN mean Bader charges, e": {"Pd": -0.39, "Si": 0.78}, "r²SCAN chemical potentials, in eV from the pure elements'": {"Pd-rich": {"Pd": 0.0, "Si": -2.08}, "Si-rich": {"Pd": -1.04, "Si": 0.0}}}, "values": {"migration barrier, eV": {"r²SCAN": 1.15, "PBEsol": 1.49, "RPBE": 1.05, "optB86b-vdW": 1.31}, "vacancy's formation energy, eV": {"against pure Pd": {"r²SCAN": 1.58, "PBEsol": 1.71, "RPBE": 1.44, "optB86b-vdW": 1.64}, "Pd-rich": {"r²SCAN": 1.58, "PBEsol": 1.71, "RPBE": 1.44, "optB86b-vdW": 1.64}, "Si-rich": {"r²SCAN": 0.54, "PBEsol": 0.57, "RPBE": 0.45}}, "activation energy with equilibrium vacancies, eV": {"Pd-rich": {"r²SCAN": 2.7, "PBEsol": 3.14, "RPBE": 2.47, "optB86b-vdW": 2.84}, "Si-rich": {"r²SCAN": 1.66, "PBEsol": 1.99, "RPBE": 1.48, "optB86b-vdW": 1.83}}, "binding energy of the lowest pair, eV": {"r²SCAN": 0.03, "PBEsol": 0.07, "RPBE": 0.02, "optB86b-vdW": 0.11}, "activation energy at a fixed concentration of vacancies, eV": {"r²SCAN": 1.12, "PBEsol": 1.42, "RPBE": 1.03, "optB86b-vdW": 1.2}, "the path's highest hop that moves the guest": {"in which": "the guest moves 3.45 Å", "its top over the lowest pair, eV": {"r²SCAN": 0.61, "PBEsol": 0.83, "RPBE": 0.53, "optB86b-vdW": 0.81}}, "directions": "That barrier is for travel within the (0 0 1) plane or any equivalent. A vacancy that goes further than 5.1 Å from the guest wasn't tried, and might open more directions at that barrier.", "migration barrier in all three dimensions (an upper bound), eV": {"r²SCAN": 1.42, "PBEsol": 1.54, "RPBE": 1.27, "optB86b-vdW": 1.41}}, "rates": {"about": "Each is log₁₀ of a rate in s⁻¹, as ν exp(−E/kT) with that functional's energy. ν is 2.8 THz, the frequency in a sine-shaped well of the limiting hop's r²SCAN height, length and mass. That leaves out the entropy and the number of equivalent hops, which can add two or more decades, and an error of 0.1 eV is 0.75 decades at 400 °C.", "one pair's passages over the highest saddle": {"100 °C": {"r²SCAN": -3.1, "PBEsol": -7.7, "RPBE": -1.7, "optB86b-vdW": -5.3}, "400 °C": {"r²SCAN": 3.8, "PBEsol": 1.3, "RPBE": 4.6, "optB86b-vdW": 2.6}, "800 °C": {"r²SCAN": 7.0, "PBEsol": 5.4, "RPBE": 7.5, "optB86b-vdW": 6.3}}}, "the lowest form, in r²SCAN": {"form": "The guest is on a site of Pd, 0.06 Å from its centre. Empty site: Pd (4.7 Å from the guest).", "guest's nearest atoms' distances, Å": {"Si": [2.68, 2.78, 2.78, 2.79, 2.8], "Pd": [2.73, 2.74, 2.8, 2.81, 2.81, 2.81, 3.29, 3.3, 3.35, 3.4, 3.45, 3.48]}, "guest's Bader charge, e": 0.87, "guest's Bader volume, Å³": 3.3, "guest's moment, μB": 0.0, "relaxation volume, Å³": -6.2, "atoms around the guest (x y z from it, Å)": "Si -2.68 -0.02 -0.01; Pd 2.11 0.01 -1.74; Pd 2.11 -0.01 1.75; Si 0.67 -1.96 -1.85; Si 0.65 1.92 -1.91; Si 0.67 -1.96 1.87; Pd -1.72 1.45 1.67; Si 0.70 1.97 1.86; Pd -1.70 -1.48 1.68; Pd -1.70 -1.48 -1.68; Pd -1.71 1.46 -1.69; Pd 2.46 -2.18 0.00; Pd -0.35 3.28 0.08; Pd 2.49 2.25 0.11; Pd -0.48 -3.37 0.01; Pd -0.07 0.01 3.45; Pd -0.06 -0.02 -3.48"}, "the highest saddle, in r²SCAN": {"on a hop in which": "an atom of Pd moves 2.58 Å", "guest's nearest atoms' distances, Å": {"Si": [2.64, 2.74, 2.76, 2.81, 2.84], "Pd": [2.73, 2.77, 2.79, 2.8, 2.87, 3.22, 3.28, 3.36]}, "guest's Bader charge, e": 0.87, "guest's Bader volume, Å³": 3.4, "guest's moment, μB": 0.0, "relaxation volume, Å³": 5.1, "atoms around the guest (x y z from it, Å)": "Si -2.64 0.01 0.00; Pd 2.12 -0.04 1.72; Si 0.73 1.95 1.78; Si 0.70 1.91 -1.87; Pd 2.14 -0.05 -1.76; Pd -1.70 -1.42 1.70; Pd -1.68 -1.43 -1.71; Si 0.61 -1.87 2.00; Si 0.65 -1.89 -2.01; Pd -1.77 1.52 -1.66; Pd -0.27 3.21 -0.03; Pd 2.48 2.15 -0.04; Pd -0.15 0.25 3.35; Pd -0.08 0.10 -3.48"}, "path": {"about": "Energies here are r²SCAN's with the quicker settings, over form A, which is the lowest with the final ones. These hops can be repeated without end, and each round advances the guest by 3.23 Å along [1 1 0] on average.", "forms": {"A": {"energy, eV": 0.0, "form": "The guest is on a site of Pd, 0.06 Å from its centre. Empty site: Pd (4.7 Å from the guest)."}, "B": {"energy, eV": 0.09, "form": "The guest is on a site of Pd, 0.07 Å from its centre. Empty site: Pd (3.4 Å from the guest)."}, "C": {"energy, eV": 0.1, "form": "The guest is on a site of Pd, 0.1 Å from its centre. Empty site: Pd (3.5 Å from the guest)."}, "D": {"energy, eV": 0.24, "form": "The guest is on a site of Pd, 0.08 Å from its centre. Empty site: Pd (2.9 Å from the guest)."}, "E": {"energy, eV": 0.08, "form": "The guest is on a site of Pd, 0.05 Å from its centre. Empty site: Pd (4.5 Å from the guest)."}, "F": {"energy, eV": 0.02, "form": "The guest is on a site of Pd, 0.03 Å from its centre. Empty site: Pd (4.6 Å from the guest)."}}, "hops": [{"from": "A", "to": "B", "in which": "an atom of Pd moves 2.66 Å", "top, eV": 0.85}, {"from": "B", "to": "C", "in which": "an atom of Pd moves 2.98 Å", "top, eV": 0.9}, {"from": "C", "to": "D", "in which": "an atom of Pd moves 2.48 Å", "top, eV": 0.87}, {"from": "D", "to": "E", "in which": "an atom of Pd moves 2.58 Å", "top, eV": 1.21}, {"from": "E", "to": "F", "in which": "an atom of Pd moves 2.64 Å", "top, eV": 1.12}, {"from": "F", "to": "E", "in which": "an atom of Pd moves 2.64 Å", "top, eV": 1.12}, {"from": "E", "to": "D", "in which": "an atom of Pd moves 2.58 Å", "top, eV": 1.21}, {"from": "D", "to": "C", "in which": "an atom of Pd moves 2.48 Å", "top, eV": 0.87}, {"from": "C", "to": "B", "in which": "the guest moves 3.45 Å", "top, eV": 0.63}, {"from": "B", "to": "A", "in which": "an atom of Pd moves 2.66 Å", "top, eV": 0.85}]}, "notes_on_the_results": {"doubts": ["With the highest saddle the whole cell distorts (its far half by 0.17 Å), so that energy may depend much on the cell's size."]}, "run_times": ["r²SCAN relaxation of the perfect supercell, in our DFT code (108 atoms): 83 s on 16 vCPUs (AMD EPYC).", "r²SCAN single points at the full cutoff, on the fine mesh with a search for lower electronic states, and on the coarse mesh, in our DFT code, 10 runs (107 to 108 atoms): 26 to 35 s each on one H100.", "single points in PBEsol, RPBE, optB86b-vdW, in our DFT code, 4 runs (107 to 108 atoms): 11 to 34 s each on one H100.", "relaxations of a reference crystal or molecule in each functional, in our DFT code, 8 runs (1 to 9 atoms): 5 to 43 s each on 8 vCPUs (AMD EPYC, Intel Xeon).", "a search for forms and paths with the learned potential PET-OMat-S 1.0, which only proposes structures (107 atoms): 660 s on 8 vCPUs (Intel Xeon).", "a stretch of the search for the lowest path, which is many r²SCAN relaxations and elastic bands, in our DFT code (107 atoms): 265 s on one H100.", "a search for single sites' forms with the learned potential PET-OMat-S 1.0, which only proposes structures, 2 runs (107 to 108 atoms): 73 to 696 s each on 4 vCPUs (Intel Xeon).", "r²SCAN relaxations of one site, in our DFT code, 2 runs (107 to 108 atoms): 175 to 579 s each on 8 vCPUs (Intel Xeon, Intel Xeon 6975P-C)."]}